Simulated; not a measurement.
{"formula": "Rb2Mg2BiAs", "space_group": "P4mm", "property": "effective masses", "method": {"name": "r²SCAN+rVV10 without spin–orbit coupling or phonons, as the bare bands' conductivity masses, averaged over each edge's carriers at 300 K", "program": "The DFT code and BoltzTraP2 26.3.1", "known_error": "Without spin–orbit coupling, masses in compounds of Tl, Pb, Bi, Po or At can be far off, and in our tests on two lead chalcogenides were about four times the measured ones or more."}, "notes": ["A carrier's mass is the harmonic mean over directions.", "The distance to the next band is the least at one k-point, among the states within 0.1 eV of the edge.", "Spin–orbit coupling on its heavy atoms can change the masses markedly.", "Spin–orbit coupling splits a degenerate valence top, and can make the holes' density-of-states mass lighter.", "The remaining notes are on the crystal's structure and ground state.", "The ground state's two gaps alone don't show whether spin–orbit coupling has inverted the bands.", "Without spin–orbit coupling, the gap in r²SCAN+rVV10 of a compound of Pb, Bi or Po can be far wider than the real one, as it is in PbTe and Bi₂Te₃.", "With spin–orbit coupling a gap in r²SCAN+rVV10 is usually too narrow, unless the bands are inverted, so it needn't be nearer the real one than the gap without."], "values": {"electron_mass_mₑ": 0.14, "electron_masses_by_direction_mₑ": {"in the ab plane": 0.13, "along c": 0.15}, "electron_density_of_states_mass_mₑ": 0.13, "effective_density_of_conduction_states_at_300_K_per_cm3": 1.2e+18, "conduction_bottom_at": "Γ", "distance_to_the_next_conduction_band_eV": 0.54, "hole_mass_mₑ": 0.57, "hole_masses_by_direction_mₑ": {"in the ab plane": 0.39, "along c": 6.5}, "hole_density_of_states_mass_mₑ": 2.1, "effective_density_of_valence_states_at_300_K_per_cm3": 7.7e+19, "valence_top_at": "Z", "distance_to_the_next_valence_band_eV": 0.0}, "structure": {"cell": {"a": 4.758, "c": 8.366}, "sites": [["Rb", "1a", 0, 0, 0], ["Rb", "1b", 0.5, 0.5, 0.2849], ["Mg", "2c", 0.5, 0, 0.6624], ["Bi", "1a", 0, 0, 0.4561], ["As", "1b", 0.5, 0.5, 0.8328]], "relaxed_in": "r²SCAN+rVV10", "starting_structure": "a calculated one from the Open Quantum Materials Database"}, "ground_state": {"method": "r²SCAN+rVV10", "program": "dft", "energy_above_hull_meV_per_atom": 25, "magnetic_order": "none"}, "notes_on_the_results": {"notes": ["Two bands meet at the valence top, to within 5 meV."]}, "run_times": {"this_property": ["r²SCAN+rVV10 single point with band energies, 2 runs (6 atoms, 75 k-points): 8 s (bands at 1 k-point) and 14 s (bands at 40 k-points) on 4 vCPUs (Intel Xeon).", "r²SCAN+rVV10 single point with band energies, 5 runs (6 atoms, 75 k-points): from 6 s (bands at 138 k-points) to 14 s (bands at 320 k-points) on 16 vCPUs (Intel Xeon), summing to 54 s.", "BoltzTraP2, band interpolation and Boltzmann transport (6 atoms, 3 bands, 648 irreducible k-points): 16 s on 4 vCPUs (AMD EPYC).", "Together these used 17 vCPU-minutes."]}}